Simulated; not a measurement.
{"formula": "Zr3Pt2Ga4", "space_group": "C2/m", "property": "electric field gradients and quadrupole couplings", "method": {"name": "r²SCAN", "program": "dft", "known_error": "These runs use's own PAW data, which differ from the ground state's."}, "notes": ["The gradients are for atoms at rest. Vzz is the tensor's principal value of largest size. A coupling is the size of eQVzz/h, for the isotope's tabulated quadrupole moment Q (Stone, IAEA, INDC(NDS)-0833, 2021). A site's number counts its element's sites in the structure's order.", "Spin–orbit coupling is left out, which can move the gradients at and beside Pt. In our tests it moved some heavy elements' by next to nothing, and Bi's in Bi₂Se₃ by over half.", "We haven't compared a gradient at Pt with measurement, so the known error doesn't cover it."], "values": {"sites": {"Zr1": {"Vzz_1e21_V_per_m2": 11.2, "asymmetry": 0.6, "isotope": "91Zr", "quadrupole_coupling_size_MHz": 47.6, "highest_NQR_line_MHz": 13.5}, "Zr2": {"Vzz_1e21_V_per_m2": -9.0, "asymmetry": 0.69, "isotope": "91Zr", "quadrupole_coupling_size_MHz": 38.3, "highest_NQR_line_MHz": 10.7}, "Pt": {"Vzz_1e21_V_per_m2": 9.61, "asymmetry": 0.4, "Vzz_axis": "towards a neighbouring Ga"}, "Ga1": {"Vzz_1e21_V_per_m2": 6.82, "asymmetry": 0.76, "isotope": "69Ga", "quadrupole_coupling_size_MHz": 28.2, "highest_NQR_line_MHz": 15.4}, "Ga2": {"Vzz_1e21_V_per_m2": -6.09, "asymmetry": 0.65, "isotope": "69Ga", "quadrupole_coupling_size_MHz": 25.2, "highest_NQR_line_MHz": 13.5}}}, "structure": {"cell": {"a": 9.718, "b": 4.427, "c": 8.351, "beta": 119.6}, "sites": [["Zr", "2a", 0, 0, 0], ["Zr", "4i", 0.3381, 0, 0.3256], ["Pt", "4i", 0.3878, 0, 0.724], ["Ga", "4i", 0.0897, 0, 0.4214], ["Ga", "4i", 0.3057, 0, 0.9719]], "relaxed_in": "r²SCAN", "starting_structure": "a calculated one from the Alexandria database"}, "ground_state": {"method": "r²SCAN", "program": "dft", "energy_above_hull_meV_per_atom": 67, "magnetic_order": "none"}, "notes_on_the_results": {"notes": ["By Löwdin's projections in the DFT code, Pt's d orbitals hold 8.88 electrons, and dxy + dx²−y² − (dxz + dyz)/2 − dz² is +0.03, with z along the axis of Vzz. These counts move charge from anions to cations, so they compare only between sites with like neighbours, and to about 0.03 electron. A positive imbalance makes Vzz more positive, but uneven p orbitals, which aren't counted, often outweigh it.", "The gradient at Pt is what is left of large parts that cancel.", "At Zr1, Zr2, Ga1 and Ga2, a coarser mesh of k-points may change the gradient by up to a quarter, or by 0.04 × 10²¹ V/m² where it is small."]}, "run_times": {"this_property": ["r²SCAN single point with electric field gradients (9 atoms, 2,700 k-points): 70 s on 16 vCPUs (Intel Xeon).", "r²SCAN single point with electric field gradients on a coarser k-mesh as a check (9 atoms, 1,344 k-points): 2.1 min on 4 vCPUs (Intel Xeon).", "r²SCAN single point (9 atoms, 576 k-points): 18 s on 16 vCPUs (AMD EPYC).", "Together these used 32 vCPU-minutes."]}}